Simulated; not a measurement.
{"formula": "La6RuSe5", "space_group": "C2/m", "property": "electric field gradients and quadrupole couplings", "method": {"name": "r²SCAN+rVV10", "program": "dft", "known_error": "In our tests on 74 crystals, none a known magnet or with a U, 83 quadrupole couplings lay typically 10% from the measured ones, but small ones can be far off, and in four salts with nearly degenerate d orbitals Fe's Mössbauer splittings were mostly 1.6 to 3 times too large."}, "notes": ["The gradients are those of the magnetic state, whose order, uneven filling of the orbitals or slight distortion can give a site a gradient or an asymmetry that the structure's symmetry forbids. An NQR line leaves out the hyperfine field of that order, which would split it."], "caution": "Some of these results are doubtful; see the notes after them.", "values": {"sites": null}, "structure": {"cell": {"a": 7.495, "b": 12.927, "c": 7.444, "beta": 109.55}, "sites": [["La", "4i", 0.233, 0, 0.7601], ["La", "8j", 0.235, 0.1566, 0.2366], ["Ru", "2a", 0, 0, 0], ["Se", "2d", 0, 0.5, 0.5], ["Se", "4g", 0, 0.3343, 0], ["Se", "4h", 0, 0.1749, 0.5]], "relaxed_in": "r²SCAN+rVV10", "starting_structure": "a calculated one from the Alexandria database"}, "ground_state": {"method": "r²SCAN+rVV10", "program": "dft", "energy_above_hull_meV_per_atom": 10, "magnetic_order": "ferromagnetic", "kind_of_order_is_decided_in_this_method": false}, "notes_on_the_results": {"notes": ["The gradients are for atoms at rest. Vzz is the tensor's principal value of largest size, in 10²¹ V/m², and η its asymmetry. C_Q is the size of eQVzz/h, for ¹³⁹La, which has spin 7/2 and Q = +206 mb (Stone, IAEA, INDC(NDS)-0833, 2021). A site's number counts its element's sites in the structure's order. None is given as a value, since a gradient at La didn't settle.", "The gradient at La1 didn't settle, since its Vzz of about −0.39 changes by 0.10 on a coarser mesh of k-points.", "At La2, Vzz = −0.69 at 19° to its shortest bond (to Ru) and η = 0.44, so ¹³⁹La has C_Q = 3.46 MHz and its highest NQR line at 0.726 MHz. A coarser mesh of k-points changes it by 8%.", "Vzz at other sites: Ru +0.73, Se1 +5.32, Se2 +1.08, Se3 −2.62. Vzz at Ru is unsure, since it changes much with the k-points.", "At another element's site that isn't called unsure, a coarser mesh of k-points may change the gradient by up to a quarter, or by 0.04 × 10²¹ V/m² where it is small.", "The remaining notes are on the crystal's structure and ground state.", "The magnetic order is undecided, since the lowest states are too close to rank with confidence. DFT often gives a metal weak moments that the real one lacks, so this one's may not be real."]}, "run_times": {"this_property": ["r²SCAN+rVV10 single point with electric field gradients, 2 runs (12 atoms, spin-polarised): 80 s (288 k-points) and 2.1 min (576 k-points) on 16 vCPUs (AMD EPYC)."]}}